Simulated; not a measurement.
{"formula": "TlBr", "space_group": "Pm-3m", "property": "the optical frequencies, with the atoms that move in each", "method": {"name": "lattice dynamics at Γ, starting from the crystal as relaxed in PBE", "program": "our DFT code", "run_in": "PBE", "as_run": ["Our DFT code calculated the vibrations at Γ by perturbation theory in PBE, for the relaxed crystal."], "by_quantity": ["highest phonon at Γ without LO–TO splitting: PBE; too near zero to be told from an imaginary frequency"], "in_general": "The harmonic frequencies at the zone centre of the primitive cell are calculated in the ground state's own method and magnetic order, for a metal or an insulator. They leave out the longitudinal shift, anharmonicity and the rest of the zone, so they can't show that a crystal is stable. Against 15 or more crystals' measurements, r²SCAN's and HSE06's highest frequency was typically 2 or 3% off, more if soft. Our DFT code gives the force constants, or VASP the forces on displaced atoms, from which our own scripts take them. The scripts impose the crystal's symmetry and the acoustic sum rule, and find the modes."}, "notes": ["Our DFT code calculated the vibrations at Γ by perturbation theory in PBE, for the relaxed crystal."], "caution": "Some of these results are doubtful; see the notes after them.", "structure": {"cell": {"a": 4.053}, "sites": [["Tl", "1a", 0, 0, 0], ["Br", "1b", 0.5, 0.5, 0.5]], "relaxed_in": "PBE", "starting_structure": "a measured one from the Crystallography Open Database"}, "values": {"lowest_optical_vibration_at_Γ_in_cm⁻¹": 17, "highest_vibration_at_Γ_without_the_longitudinal_shift_in_cm⁻¹": 17}, "notes_on_the_results": {"notes": ["Optical vibrations at Γ in cm⁻¹: 17 (×3). Its kinetic energy is 72% Br and 28% Tl. In a polar crystal these are the transverse frequencies.", "The lowest frequency is too near zero to tell whether the crystal would distort, since for such a vibration a real one under 20 cm⁻¹ can't be told from an imaginary one.", "Each element's frequency in cm⁻¹, if one of its atoms moved in every primitive cell, all in step, with the other atoms held, as a root mean square over sites and directions: Tl 9 and Br 14. The root mean square of all the frequencies at Γ, with the three acoustic ones as zero, is 12 cm⁻¹."], "on_the_method": {"caveats": ["The lowest frequency is too near zero to tell whether the crystal would distort, since for such a vibration a real one under 20 cm⁻¹ can't be told from an imaginary one."]}}, "run_times": {"this_calculation": ["Our DFT code, PBE DFPT Γ-point phonons with their ground state (2 atoms, 256 k-points): 2 s on 4 vCPUs (Intel Xeon)."]}}